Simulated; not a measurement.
{"formula": "Na2Ru2O7", "space_group": "C2/m", "property": "refractive index and optical absorption", "method": {"name": "r²SCAN by independent particles, moved to HSE06's gap, without excitons, local fields, phonons or spin–orbit coupling", "program": "dft", "known_error": "We have no test on magnets, and in our tests on 54 other crystals with direct gaps over 1.2 eV, it missed the refractive index measured below the gap by 3% on average."}, "notes": ["The onsets share the error of HSE06's gap. In our one test on a magnet of a 4d or 5d metal HSE06's gap was about 2 eV wider than the measured one, and in 44 magnetic insulators of 3d metals it missed by 0.7 eV on average.", "The remaining notes are on the crystal's structure and ground state.", "r²SCAN can choose the wrong magnetic order, or give one to a crystal that really has none."], "caution": "Some of these results are doubtful; see the notes after them.", "values": {"refractive_index_at_long_wavelengths": 2.29, "electronic_permittivity": 5.24, "refractive_index_at_589_nm": 2.7, "refractive_index_at_589_nm_by_polarisation": {"at 27° from c": 2.19, "along b": 2.25, "at 16° from a": 3.46}, "birefringence_at_long_wavelengths": 0.615, "birefringence_at_589_nm": 1.278, "abbe_number": null, "onset_of_direct_absorption_at_1_per_μm_eV": 2.35, "onset_above_band_gap_eV": 0.07, "onset_of_direct_absorption_at_10_per_μm_eV": 2.61, "direct_absorption_at_589_nm_per_μm": 0, "efficiency_of_an_ideal_solar_cell_0.5_μm_thick_by_direct_absorption_percent": 14.2}, "structure": {"cell": {"a": 6.292, "b": 9.823, "c": 5.502, "beta": 101.4}, "sites": [["Na", "4g", 0, 0.3185, 0], ["Ru", "4i", 0.2557, 0, 0.3817], ["O", "2c", 0, 0, 0.5], ["O", "4i", 0.4312, 0, 0.6924], ["O", "8j", 0.2134, 0.1496, 0.2109]], "relaxed_in": "r²SCAN", "starting_structure": "a calculated one from the Alexandria database"}, "ground_state": {"method": "r²SCAN", "program": "dft", "energy_above_hull_meV_per_atom": 21, "magnetic_order": "antiferromagnetic"}, "notes_on_the_results": {"notes": ["Every transition is moved up by 1.39 eV, which makes the least direct gap 2.29 eV, as in HSE06. That is also its band gap, to within 0.02 eV.", "The transition across r²SCAN's least direct gap is weak: its Kane energy 2|p|²/m is 0.01 eV, as a mean over polarisations. That is summed over the 2 transitions within about 0.03 eV of the lowest. No transition at that point up to 3.0 eV higher has a mean Kane energy of 1 eV.", "Some polarisation reaches 1 per μm at 2.29 eV, and at 2.64 eV all of them do, a spread of 0.35 eV. The first polarisation lies along b and the last nearly perpendicular to the ab plane, 90° apart.", "Up to 9 eV, the mean ε₂, smoothed by 0.1 eV, has peaks of 12 at 2.9 eV, 4.1 at 4.8 eV, 6.7 at 6.6 eV and 3.5 at 8.4 eV.", "The mean index rises by 1.0638 from 656 to 486 nm, for an Abbe number of 1.6, which doesn't count, since the crystal absorbs at or near those wavelengths.", "Sunlight (AM1.5G) offers 9.2 mA/cm² above the band gap of 2.28 eV, of which a film 500 nm thick on a mirror, with no reflection at its front, absorbs 7.8. With only the radiative loss of a perfect absorber with that gap, a film's efficiency would be 14.2%. That is as uncertain as the absorption near the edge.", "The shift exceeds the gap that it corrects, so the strength of the absorption near the edge is uncertain. Where that absorption is strong, the index is uncertain too, even at long wavelengths. In a magnet one shift for all transitions is crude, and those within an ion's own shell, which colour many such crystals, are missing.", "The remaining notes are on the crystal's structure and ground state.", "Without a U, the gap in r²SCAN of a compound with moments on an open d shell can be several times too narrow.", "The ground state leaves out spin–orbit coupling, which is strong on Ru, and can change or remove the moments, and with them the order and any gap."]}, "run_times": {"this_property": ["HSE06 single point with band energies (22 atoms, 24 k-points, bands at 5 k-points, spin-polarised): 59 s on 16 vCPUs (Intel Xeon).", "r²SCAN single point with independent-particle optics (22 atoms, 120 k-points, 60-point k-mesh for the optics, 182 bands, k·p interpolation between the k-points, spin-polarised): 46 s on 16 vCPUs (Intel Xeon).", "r²SCAN single point with independent-particle optics (22 atoms, 120 k-points, 1 k-point for the optics, 49 empty bands, spin-polarised): 29 s on 16 vCPUs (Intel Xeon).", "Together these used 36 vCPU-minutes."]}}